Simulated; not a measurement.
{"formula": "Sr2Ge3O8", "space_group": "P2_1/c", "property": "band gap under pressure", "method": {"name": "r²SCAN, from cells of slightly less and more volume with the shape and atoms relaxed, at 0 K", "program": "dft", "known_error": "In our tests of r²SCAN on nine mostly stiff crystals without moments, the gap's dE/d ln V was on average 1.0 eV from the measured one and its dE/dP 7 meV per GPa, though a soft crystal's error per GPa can be many times that."}, "notes": ["The remaining notes are on the crystal's structure and ground state.", "The gap in r²SCAN is typically 20 to 30% too narrow, by our tests."], "structure": {"cell": {"a": 12.298, "b": 4.594, "c": 14.061, "beta": 93.91}, "sites": [["Sr", "4e", 0.0892, 0.2174, 0.1002], ["Sr", "4e", 0.3567, 0.7255, 0.0277], ["Ge", "4e", 0.1358, 0.175, 0.3846], ["Ge", "4e", 0.2173, 0.6766, 0.2664], ["Ge", "4e", 0.4764, 0.6693, 0.319], ["O", "4e", 0.0077, 0.2494, 0.4206], ["O", "4e", 0.1179, 0.6917, 0.8412], ["O", "4e", 0.1765, 0.1932, 0.7715], ["O", "4e", 0.2234, 0.7287, 0.6503], ["O", "4e", 0.2323, 0.2168, 0.4781], ["O", "4e", 0.3381, 0.7263, 0.3408], ["O", "4e", 0.455, 0.249, 0.075], ["O", "4e", 0.4966, 0.2078, 0.7965]], "relaxed_in": "r²SCAN", "starting_structure": "a calculated one from the Open Quantum Materials Database"}, "values": {"gap_slope_with_pressure_meV_per_GPa": 47.4, "gap_slope_with_log_volume_eV": -2.42, "least_direct_gap_slope_with_log_volume_eV": -2.36, "hydrostatic_bulk_modulus_GPa": 50.9}, "ground_state": {"method": "r²SCAN", "program": "dft", "energy_above_hull_meV_per_atom": 33, "band_gap_eV": 3.73, "magnetic_order": "none"}, "notes_on_the_results": {"notes": ["With 2% less and more volume (steps of 0.02 in ln V), and the shape and atoms relaxed, the pressure changes by +1.09 and −0.95 GPa, which is a bulk modulus of 50.9 GPa. Each 1% of volume changes a by 0.27%, b by 0.70% and c by 0.01%, and the angles too.", "The r²SCAN gap changes by +48 meV when squeezed and by −49 meV when stretched, so dE/d ln V is −2.42 eV and dE/dP is 47.4 meV per GPa.", "The least direct gap changes by +48 meV when squeezed and by −47 meV when stretched, so its dE/d ln V is −2.36 eV and its dE/dP is 46.3 meV per GPa."]}, "run_times": {"this_property": ["r²SCAN relaxation in a fixed cell, 9 runs (52 atoms, 48 k-points): from 28 s (4 steps) to 3.3 min (6 steps) on 16 vCPUs, summing to 12 min.", "r²SCAN single point with band energies, 3 runs (52 atoms, 12 k-points): from 26 s (bands at 48 k-points) to 59 s (bands at 49 k-points) on 16 vCPUs, summing to 1.9 min.", "Together these used 3.7 vCPU-hours."]}}